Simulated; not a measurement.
{"formula": "BaSm2Ti4O12", "space_group": "Pm", "property": "cell", "units": {"volume": "Å³ per atom", "a": "Å", "b": "Å", "c": "Å", "β": "degrees"}, "notes": ["A calculated cell leaves out zero-point and thermal expansion, unless its method names them.", "The real crystal is orthorhombic, with some Ba and some vacancies on the Sm sites at random. This is an ordered model of it.", "Our PAW files hold the 4f electrons of Sm in the core, as those of a trivalent ion, so its 4f moments and levels are left out unless a method treats that shell by name.", "A method without structure_from relaxed the crystal itself. Its time sums all of its runs on this crystal, with any search of magnetic orders. A method with structure_from starts from that ground state, whose runs its time leaves out, and so does one with relaxed_again_from, which then relaxes the crystal by its own method. Runs on elements and free atoms, which many crystals share, are mostly left out too. Machines differ, so like runs' times can differ severalfold. K-points are counted before symmetry."], "caution": "Some of these results are doubtful; see the notes after them.", "calculated": {"the local density approximation": [{"method": "LDA", "program": "dft", "values": {"volume": 11.66, "a": 12.037, "b": 7.52, "c": 22.037, "β": 90.33}, "vCPU_hours": 191, "longest_run": "LDA relaxation (171 atoms, 8 k-points, spin-polarised, 11 steps): 3.8 h on 16 vCPUs (Intel Xeon)"}], "GGAs": [{"method": "BLYP", "program": "The DFT code and perhaps", "values": {"volume": 13.13, "a": 12.431, "b": 7.712, "c": 23.425, "β": 91.12}, "vCPU_hours": 125, "longest_run": "BLYP relaxation, unfinished (171 atoms, 8 k-points, spin-polarised): 5.0 h on 16 vCPUs (Intel Xeon)"}, {"method": "PBE", "program": "dft", "values": {"volume": 12.54, "a": 12.254, "b": 7.672, "c": 22.818, "β": 90.42}, "vCPU_hours": 123, "longest_run": "PBE relaxation (171 atoms, 8 k-points, spin-polarised, 16 steps): 2.5 h on 16 vCPUs (AMD EPYC)"}, {"method": "PBEsol", "program": "The DFT code and perhaps", "values": {"volume": 12.02, "a": 12.135, "b": 7.588, "c": 22.315, "β": 90.35}, "vCPU_hours": 261, "longest_run": "PBEsol relaxation, unfinished (171 atoms, 8 k-points, spin-polarised): 5.0 h on 16 vCPUs (Intel Xeon)"}, {"method": "revPBE", "program": "The DFT code and perhaps", "values": {"volume": 12.95, "a": 12.384, "b": 7.698, "c": 23.228, "β": 91.03}, "vCPU_hours": 274, "longest_run": "revPBE relaxation, unfinished (171 atoms, 8 k-points, spin-polarised): 5.0 h on 16 vCPUs (Intel Xeon)"}, {"method": "RPBE", "program": "The DFT code and perhaps", "values": {"volume": 13.08, "a": 12.429, "b": 7.708, "c": 23.349, "β": 91.1}, "vCPU_hours": 139, "longest_run": "RPBE relaxation, unfinished (171 atoms, 8 k-points, spin-polarised): 5.0 h on 16 vCPUs (Intel Xeon)"}], "GGAs with dispersion forces": [{"method": "PBE+D3", "program": "The DFT code and perhaps", "values": {"volume": 12.22, "a": 12.19, "b": 7.622, "c": 22.491, "β": 90.36}, "vCPU_hours": 178, "longest_run": "PBE+D3 relaxation, unfinished (171 atoms, 8 k-points, spin-polarised): 5.0 h on 16 vCPUs (Intel Xeon)"}, {"method": "revPBE+D3", "program": "dft", "values": {"volume": 12.22, "a": 12.192, "b": 7.619, "c": 22.503, "β": 90.37}, "vCPU_hours": 122, "longest_run": "revPBE+D3 relaxation (171 atoms, 8 k-points, spin-polarised, 13 steps): 2.7 h on 16 vCPUs (Intel Xeon)"}], "meta-GGAs": [{"method": "r²SCAN", "program": "dft", "values": {"volume": 12.21, "a": 12.182, "b": 7.621, "c": 22.492, "β": 90.38}, "vCPU_hours": 17, "longest_run": "r²SCAN relaxation (171 atoms, 8 k-points, spin-polarised, 12 steps): 20 min on 16 vCPUs (Intel Xeon)"}, {"method": "r²SCAN+D3", "program": "dft", "values": {"volume": 12.08, "a": 12.154, "b": 7.599, "c": 22.363, "β": 90.37}, "vCPU_hours": 17, "longest_run": "r²SCAN+D3 relaxation (171 atoms, 8 k-points, spin-polarised, 11 steps): 19 min on 16 vCPUs (Intel Xeon)"}, {"method": "r²SCAN+D4", "program": "dft", "values": {"volume": 12.12, "a": 12.16, "b": 7.604, "c": 22.411, "β": 90.38}, "vCPU_hours": 17, "longest_run": "r²SCAN+D4 relaxation (171 atoms, 8 k-points, spin-polarised, 11 steps): 25 min on 16 vCPUs (Intel Xeon)"}, {"method": "r²SCAN+rVV10", "program": "dft", "values": {"volume": 12.08, "a": 12.158, "b": 7.601, "c": 22.355, "β": 90.37}, "vCPU_hours": 19, "longest_run": "r²SCAN+rVV10 relaxation (171 atoms, 8 k-points, spin-polarised, 11 steps): 25 min on 16 vCPUs (Intel Xeon)"}], "hybrid functionals": [{"method": "B3LYP", "program": "dft", "values": {"volume": 12.61, "a": 12.249, "b": 7.657, "c": 22.997, "β": 90.55}, "vCPU_hours": 165, "longest_run": "B3LYP relaxation (171 atoms, 2 k-points, 18 steps): 3.7 h on 32 vCPUs (AMD EPYC)"}, {"method": "HSE06", "program": "dft", "values": {"volume": 12.14, "a": 12.142, "b": 7.599, "c": 22.499, "β": 90.4}, "vCPU_hours": 146, "longest_run": "HSE06 relaxation (171 atoms, 2 k-points, 14 steps): 3.1 h on 32 vCPUs (AMD EPYC)"}, {"method": "HSE06+D3", "program": "dft", "values": {"volume": 11.78, "a": 12.065, "b": 7.539, "c": 22.144, "β": 90.37}, "vCPU_hours": 169, "longest_run": "HSE06+D3 relaxation (171 atoms, 2 k-points, 12 steps): 4.6 h on 32 vCPUs (Intel Xeon)"}, {"method": "HSEsol", "program": "dft", "values": {"volume": 11.8, "a": 12.065, "b": 7.544, "c": 22.179, "β": 90.38}, "vCPU_hours": 250, "longest_run": "HSEsol relaxation (171 atoms, 2 k-points, 16 steps): 6.6 h on 32 vCPUs (Intel Xeon)"}, {"method": "PBE0", "program": "dft", "values": {"volume": 12.13, "a": 12.142, "b": 7.598, "c": 22.492, "β": 90.4}, "vCPU_hours": 195, "longest_run": "PBE0 relaxation (171 atoms, 2 k-points, 14 steps): 4.8 h on 32 vCPUs (Intel Xeon)"}, {"method": "r²SCAN0", "program": "dft", "values": {"volume": 11.98, "a": 12.112, "b": 7.576, "c": 22.334, "β": 90.39}, "vCPU_hours": 240, "longest_run": "r²SCAN0 relaxation (171 atoms, 2 k-points, 11 steps): 5.8 h on 32 vCPUs (Intel Xeon)"}, {"method": "r²SCANh", "program": "dft", "values": {"volume": 12.12, "a": 12.152, "b": 7.601, "c": 22.429, "β": 90.39}, "vCPU_hours": 114, "longest_run": "r²SCANh relaxation (171 atoms, 2 k-points, 9 steps): 2.1 h on 32 vCPUs (AMD EPYC)"}]}, "notes_on_the_results": {"notes": ["The starting structure is a guess, made by putting Sm into the structure of BaNd2Ti4O12 from the Crystallography Open Database, with 171 atoms in the primitive cell."], "notes_on_several_methods": [{"methods": "all", "note": "Its relaxation moved far from the starting structure, so its bonding may differ from the real crystal's."}]}}